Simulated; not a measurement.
{"film": "amorphous Ga–Zn oxide (Ga:Zn = 2:1)", "defect": "one H in an oxygen vacancy", "method": "Plane-wave PAW DFT in VASP 6.6.1, with the potentials In_d, Ga_d_GW, Zn, O and H, at 450 eV, in a periodic amorphous cell of about 72 metal atoms, made self-consistent at the one k-point (¼, ¼, ¼). Each run begins with a rough one in PBEsol, which in a charged cell gives a BRMIX warning, as it starts from neutral atoms. Every run is a single point at a structure that r²SCAN relaxed in our DFT code, in a cell that a learned potential had quenched. A defect's structure is a minimum from a search about one site. It needn't be the lowest there, nor its charge the stable one. The cell has one defect for about 100 O, and a uniform background cancels any charge. Its O are matched to the perfect film's by the least movement, which also names any vacant site, and a distance from the defect is from the nearest of that site and its H. r²SCAN and LAK are meta-GGAs, and HSE06 is a screened hybrid. A quadrupole coupling, as NMR sees it, is C_Q = eQV_zz/h, where V_zz is the largest principal value in size of the electric field gradient at the nucleus, with the atoms at rest and no spin. η is that tensor's asymmetry, from 0 to 1, and near 1 the sign of C_Q means little. Q is 2.85783 for ²H, −25.58 for ¹⁷O, 772 for ¹¹⁵In, 107 for ⁷¹Ga and 122 for ⁶⁷Zn, in mb (Pyykkö, Mol. Phys. 116, 1328, 2018), the last good to 8%. The cores are frozen, so their polarisation is left out. The atoms described are any H, any hydroxyl's O, the nearest metal to any H on metal and, where electrons are trapped, the nearby metal or pair of metals whose spheres gain most s electrons in r²SCAN. Beside an H, those must also match the metals that hold the electrons in our DFT code. If that leaves no O or no metal, the most changed one is added, which is that within 4 Å whose 1s level the defect moves most, up or down. In, Ga and Zn count as bonded to O within 2.65, 2.35 and 2.5 Å, and to H within 2.45, 2.2 and 2.25, and H to O within 1.3.", "film's_making": "The film is modelled by 8 cubic, periodic and stoichiometric cells of 168 atoms, with no surface and no hydrogen of their own. A learned potential cooled each from a melt, at 10 K/ps from 1,900 to 700 K, at no pressure. r²SCAN relaxed the cells to zero pressure, though a cube keeps a shear stress of about 1 GPa, and aged them: it put a vacancy (neutral, and +2) or a proton at each O, or a hydride beside each metal atom, relaxed, undid that and relaxed again, and kept any form that was over 0.04 eV lower with no O–O or metal–metal bond. A wider search can still find lower ones. A sputtered or ALD film isn't made so, and its structure may differ.", "known_errors": "Against PySCF's r²SCAN with all electrons in 11 small molecules, the gradients at In, Ga and Zn were on average 10 to 12% too small with the usual potentials, and 2 to 4% with semicore ones, which free the next s and p shells. With either they were about 4% too small at O, and 3% too large at H. In four cells of amorphous InGaZnO₄, semicore potentials raised In's by 10%, Ga's by 9% and Zn's by 4%. No value here is corrected for that. In five defects' cells with the usual potentials, a cutoff of 600 eV or four k-points moved an element's in r²SCAN by under 1% on average. No larger cell was tried, and no second code has repeated a film.", "lab_check": "Against seven measured couplings of Zn, Ga and O in crystalline oxides and hydroxides, r²SCAN's median miss was 20%, which misses our bar of 15%, LAK's 20% and HSE06's 18%. r²SCAN's were 20 to 26% too small at three Ga, 43% at the one Zn, and up to 17% too large at three O. With semicore potentials, which we tried afterwards, its median miss was 18%. We found none at In or H, or in a film.", "series": "Quadrupole couplings: single H atoms in oxygen vacancies in amorphous Ga–Zn oxide (Ga:Zn = 2:1)", "cell": {"name": "cell 5, site 152", "atoms_with_no_defect": "Ga48 Zn24 O96", "side_Å": 12.79, "film's_density_g/cm³": 5.08}, "charge": "+1", "hydrogen_is": "H on metal", "metals_about_the_vacant_site_in_the_perfect_film": "Ga2Zn", "atoms_within_4_Å_of_the_defect_or_described_below,_by_their_numbers_in_this_cell,_xyz_in_Å": "the vacant site: 0.28 0.10 -0.09; H 167: 0.00 0.00 0.00; Ga 10: 1.14 -0.40 1.18; Zn 48: -1.38 0.81 0.37; O 81: 2.26 0.17 -0.47; Ga 12: 1.24 0.97 -1.79; O 144: 0.53 2.40 -0.99; O 113: -0.26 -1.50 2.00; O 164: -2.58 -0.88 0.06; O 89: -1.18 1.68 2.11; O 86: 0.32 0.01 -3.08; O 128: 1.41 0.77 2.64; O 131: -2.23 2.12 -0.81; O 124: 2.31 -1.72 1.67; Zn 49: 0.72 2.53 2.23; Zn 65: -2.14 -1.62 2.22; Zn 58: -1.53 -0.59 -3.28; O 151: 2.36 2.90 1.11; Ga 32: 3.88 -0.60 -0.83; Ga 0: -1.03 3.39 -1.50; Ga 30: 0.91 -2.82 2.57", "nuclei": [{"nucleus": "²H of atom 167", "is": "an H on metal", "neighbours_(and_how_many_O_each_metal_has)": "Zn at 1.64 Å (3 O), Ga at 1.69 Å (4 O); nearest O at 2.31 and 2.52 Å", "C_Q_MHz": {"r²SCAN": 0.065, "LAK": 0.067, "HSE06": 0.068}, "η": {"r²SCAN": 0.55, "LAK": 0.55, "HSE06": 0.55}}, {"nucleus": "¹⁷O of atom 113", "is": "the most changed O within 4 Å", "neighbours_(and_how_many_O_each_metal_has)": "Ga at 1.85 Å (5 O), Zn at 1.89 Å (4 O), Ga at 1.97 Å (4 O)", "from_the_defect_Å": 2.52, "in_the_perfect_film": "Ga at 1.88 Å (4 O), Ga at 1.88 Å (5 O), Zn at 1.90 Å (4 O)", "moved_from_there_Å": 0.17, "in_the_perfect_film_in_r²SCAN": {"C_Q_MHz": 5.18, "η": 0.6}, "C_Q_MHz": {"r²SCAN": 4.87, "LAK": 4.49, "HSE06": 5.06}, "η": {"r²SCAN": 0.59, "LAK": 0.63, "HSE06": 0.57}}, {"nucleus": "⁶⁷Zn of atom 48", "is": "the nearest metal to an H on metal", "neighbours": "O at 1.95, 1.96 and 2.10 Å; H at 1.64 Å; nearest metal Ga at 2.91 Å", "from_the_defect_Å": 1.64, "in_the_perfect_film": "O at 1.94, 1.95, 1.96 and 2.03 Å; nearest metal Zn at 2.90 Å", "moved_from_there_Å": 0.12, "in_the_perfect_film_in_r²SCAN": {"C_Q_MHz": 10.9, "η": 0.02}, "C_Q_MHz": {"r²SCAN": 20.8, "LAK": 21.0, "HSE06": 21.3}, "η": {"r²SCAN": 0.33, "LAK": 0.33, "HSE06": 0.32}}], "other_atoms_within_4_Å": {"columns": "the atom (and its neighbours), its distance from the defect in Å, C_Q in MHz in the perfect film in r²SCAN, the same here in r²SCAN, LAK and HSE06, and η here in r²SCAN", "rows": ["Ga 10 (4 O and 1 H, was 4 O) 1.62 14.3 -16.4 -16.7 -16.9 0.21", "O 81 (Ga3, was Ga2Zn) 2.02 3.80 5.29 4.89 5.49 0.19", "Ga 12 (4 O) 2.13 6.1 20.7 20.9 21.2 0.44", "O 144 (Ga3, was Ga4) 2.48 3.16 4.05 3.86 4.14 0.42", "O 164 (Ga2Zn2) 2.73 5.92 5.56 5.24 5.74 0.53", "O 89 (GaZn2) 2.94 -4.92 -5.21 -5.03 -5.33 0.89", "O 86 (Ga2Zn) 2.99 5.79 5.45 5.05 5.64 0.28", "O 128 (Ga2Zn) 3.03 -4.35 -4.95 -4.71 -5.14 0.83", "O 131 (GaZn2) 3.18 4.10 3.37 3.13 3.50 0.88", "O 124 (Ga3) 3.25 4.44 3.71 3.37 3.89 0.76", "Zn 49 (4 O) 3.39 34.1 38.6 39.2 38.8 0.38", "Zn 65 (4 O) 3.48 38.7 36.0 36.8 36.7 0.62", "Zn 58 (4 O) 3.66 27.6 30.1 30.5 30.3 0.34", "O 151 (GaZn2) 3.69 6.41 6.62 6.22 6.76 0.58", "Ga 32 (4 O) 3.74 -14.2 13.0 13.0 13.2 0.74", "Ga 0 (5 O) 3.81 12.9 16.7 16.9 17.5 0.58", "Ga 30 (5 O) 3.92 -20.7 -21.7 -21.9 -22.7 0.68"]}, "run_times": ["r²SCAN ground state, with core levels and field gradients, in VASP, 2 runs (168 atoms): 681 to 892 s each on 16 vCPUs (AMD EPYC).", "LAK ground state, with core levels and field gradients, in VASP (168 atoms): 455 s on 16 vCPUs (Intel Xeon).", "HSE06 ground state, with core levels and field gradients, in VASP (168 atoms): 4,099 s on 16 vCPUs (AMD EPYC)."]}